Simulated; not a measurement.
{"formula": "Cs2LiSbBr6", "space_group": "Fm-3m", "property": "Bader charges", "method": {"name": "r²SCAN+rVV10, with Bader's analysis of the density", "program": "our DFT code", "known_error": "In our tests on over 100 crystals, our DFT code's and VASP's mean charges of an element differed by 0.01 e in the median, and by about 0.3 e at most, in perchlorates, where our DFT code's match a calculation with all the electrons."}, "notes": ["A Bader charge is not an oxidation state: in a salt it's usually smaller, and in an alloy it also counts how the atoms share the space.", "Our own script averages the atoms' charges, and gives any maximum of the density on a bond between two like atoms of a non-metal or metalloid to those atoms.", "The values leave out spin–orbit coupling.", "The remaining notes are on the crystal's structure and ground state.", "The gap of a halide in r²SCAN+rVV10 is typically 25 to 35% too narrow, by our tests."], "values": {"mean_charges_e": {"Cs": 0.86, "Li": 0.91, "Sb": 1.46, "Br": -0.68}, "mean_basin_volumes_Å3": {"Cs": 38.8, "Li": 3.9, "Sb": 19.6, "Br": 38.4}}, "structure": {"cell": {"a": 10.984}, "sites": [["Cs", "8c", 0.25, 0.25, 0.25], ["Li", "4a", 0, 0, 0], ["Sb", "4b", 0.5, 0.5, 0.5], ["Br", "24e", 0.2463, 0, 0]], "relaxed_in": "r²SCAN+rVV10", "starting_structure": "a calculated one from the Materials Project"}, "ground_state": {"method": "r²SCAN+rVV10", "program": "our DFT code", "energy_above_hull_meV_per_atom": 8, "magnetic_order": "none"}, "run_times": {"this_property": ["Our DFT code, r²SCAN+rVV10 single point with Bader charges (10 atoms, 5×5×5 k-mesh): 11 s on 4 vCPUs (AMD EPYC)."]}}